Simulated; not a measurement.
{"formula": "Sr3Ge2As4", "space_group": "C2/c", "property": "orbital make-up of the electronic states", "method": {"name": "r²SCAN+rVV10, with Löwdin's projections of the states", "program": "our DFT code", "known_error": "In our tests on 61 crystals, our DFT code and VASP agreed within 0.05 eV on a centre and 1 point on a share nine times in ten, but another choice of orbitals often changes a share by 10 to 60% of itself, and typically moves a centre by 0.1 eV, or by 0.3 for an early metal's d and 0.7 for a metal's p."}, "notes": ["Our DFT code projects the states on free atoms' orbitals, made orthogonal by Löwdin's method, and our own script averages over energy, so counts and shares are approximate.", "A shell's centre is the mean energy of the middle 80% of its filled states, over all its element's atoms, and its marks are the means around their 10% and 90% points. Its count includes its share of the bonds, so a formally empty shell has one too.", "Energies are from the valence-band top, and states are counted down to −17 eV. A shell may have gaps between its marks, so its centre is a mean and needn't be a level. Weight in a distant band can pull a mark far out, and the centre too.", "The shares of the highest filled and the lowest empty state are means over any states that are degenerate with them. Those within 0.3 eV can differ, since a flatter band nearby can outweigh that state.", "The rest of the states lies in shells that aren't named, such as most elements' outer s, or in no orbital, as between the atoms. Most metals' empty p shells aren't projected on, so their neighbours' counts and shares take in part of that weight.", "The empty d shell of Sr is projected on for the shares, and not for the counts.", "The d shell of Sr is wide enough to take in part of the neighbours' states, so its weight in the filled states can be too high."], "caution": "The crystal's structure or ground state is in some doubt; see the notes after the results.", "structure": {"cell": {"a": 9.316, "b": 16.998, "c": 7.413, "beta": 122.3}, "sites": [["Sr", "4e", 0, 0.0601, 0.25], ["Sr", "4e", 0, 0.5652, 0.25], ["Sr", "4e", 0, 0.815, 0.25], ["Ge", "8f", 0.1551, 0.3231, 0.3445], ["As", "8f", 0.2459, 0.196, 0.2728], ["As", "8f", 0.2495, 0.4377, 0.2499]], "relaxed_in": "r²SCAN+rVV10", "starting_structure": "a guess, made by putting other elements into another crystal's structure, and relaxing or resizing it with learned potentials"}, "values": {"filled_shells": {"Ge 4s": {"electrons_per_atom": 1.3, "centre_eV": -8.99, "lower_mark_eV": -12.5, "upper_mark_eV": -4.8}, "Ge 4p": {"electrons_per_atom": 2.5, "centre_eV": null, "lower_mark_eV": null, "upper_mark_eV": -1.6}, "As 4s": {"electrons_per_atom": 1.7, "centre_eV": -9.9, "lower_mark_eV": -11.9, "upper_mark_eV": -5.9}, "As 4p": {"electrons_per_atom": 4.3, "centre_eV": -1.76, "lower_mark_eV": -4.5, "upper_mark_eV": -0.6}}, "shares_within_0.3_eV_of_the_valence_band_top_percent": {"As 4p": 79, "Sr 4d": 12, "Ge 4p": 3, "Ge 4s": 3, "the rest": 3}, "shares_within_0.3_eV_of_the_conduction_band_bottom_percent": {"Sr 4d": 41, "As 4p": 24, "Ge 4s": 14, "Ge 4p": 14, "As 4s": 1, "the rest": 6}, "shares_of_the_highest_filled_state_percent": {"As 4p": 92, "Sr 4d": 5, "Ge 4p": 1, "the rest": 2}, "shares_of_the_lowest_empty_state_percent": {"Sr 4d": 53, "As 4p": 17, "Ge 4p": 14, "Ge 4s": 9, "As 4s": 2, "the rest": 5}}, "ground_state": {"method": "r²SCAN+rVV10", "program": "our DFT code", "energy_above_hull_meV_per_atom": 11, "magnetic_order": "none"}, "notes_on_the_results": {"notes": ["Part of Ge 4p lies far down, among the s bands, which pull its lower mark down to −10.5 eV, and can pull its centre too, which comes out at −4.41 eV, so neither is given as a value.", "The remaining notes are on the crystal's structure and ground state.", "The crystal lies 11 meV per atom above another structure of this formula, a measured one (COD 1528462) in space group P2_1/c.", "At its size, the gap in r²SCAN+rVV10 is typically 20 to 40% too narrow, by our tests, and can be under half the real one."]}, "run_times": {"this_property": ["Our DFT code, r²SCAN+rVV10 single point with density of states, 2 runs (18 atoms, 5×5×5 k-mesh, 9×9×9 k-mesh for the density of states): 91 s to 1.7 min each on 16 vCPUs (AMD EPYC).", "Of these, the runs added for the analysis of the shells (methods run: r²SCAN+rVV10) used 24 vCPU-minutes.", "Of these, the runs added for the analysis of the band edges (methods run: r²SCAN+rVV10) used 27 vCPU-minutes.", "A calculation may also rest on runs that weren't added for it."]}}